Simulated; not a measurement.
{"property": "adsorption energy", "adsorbate": "WOCl4", "adsorbate_name": "tetrachlorooxotungsten", "adsorbate_formula": "Cl4OW", "surface": "bare RuAl(110)", "series": ["Adsorption of compounds of W on bare RuAl(110), changing the ligands", "Adsorption of WOCl4 on bare silicides and aluminides, changing the compound"], "definition": "The energy of the slab with one adsorbate, less those of the relaxed clean slab and the free adsorbate, so that a negative one means binding. It has no zero-point, thermal or spin–orbit term.", "method": "Plane-wave PAW DFT, with a dipole correction and Gaussian smearing of 0.2 eV, extrapolated to none. r²SCAN+rVV10 relaxed the slabs at a cutoff of 570 eV with a shifted 2×2 mesh, and their energies are single points with a Γ-centred 3×3 mesh. rev-vdW-DF2 and vdW-DF2 each relaxed the lowest structure and its references again, with no search of its own (so a looser form may be lower in it) and with the slab scaled to its own lattice, at 510 eV (570 for vdW-DF2). The free adsorbate is in a box, at Γ with 0.01 eV of smearing. The DFT code's cutoffs are the middle of a smooth edge, and its single points have its search for lower electronic states. The slab's runs have no spin, though r²SCAN+rVV10 would lower the clean one's free energy at this smearing by 0.04 eV by making it magnetic, which is probably an artefact.", "slab": "The slab was cut from the bulk crystal, with 4 atomic layers. The lowest 2 are held at the bulk's places. Its cell has 32 Ru and 32 Al, and one adsorbate on one side, which is 1.00 per nm².", "search": "The learned potential PET-MAD with D3 and another learned potential proposed poses from 208 starts and 48 further moves. DFT took a few steps in 16 trials, and went on to relax 5. The search was for the whole molecule, and didn't look for its reactions, whose products may lie much lower. Starts were put in contact, so a barrier may lie between the gas and a structure here.", "known_errors": "Against 16 measured energies of NH₃ and small organic molecules on Cu, Ag, Au and Pt, r²SCAN+rVV10 failed our check. It missed them by 0.22 eV on average (31% of their mean), always binding too strongly, and changes between like cases by 0.22 eV (42%). The other methods' errors in the energies were 11% in rev-vdW-DF2, 34% in vdW-DF2 and 55% in RPBE (4 cases). None of those adsorbates had Cl or W. Against the RPA on its own structures, on Cu, Ru, Mo and TiN, r²SCAN+rVV10 bound molecules more strongly by 0.42 eV on average (44%, in 38 cases), and atoms and radicals by 0.45 eV (12%, in 17). rev-vdW-DF2 did so by 21% and 13%. In 70 random cases, two searches that were at least as thorough as this one differed by over 0.05 eV in five (by up to 1.2 eV, or about 50%), and in a sixth only one of them found a minimum with the molecule whole. So a lower structure is missed in a few per cent or more. In 25 cases, 1.3 to 2 times the area moved the energy by 0.02 eV on average (1%), and 0.19 at most. On ten metallic faces two more held layers moved CO's and O's energies by 0.06 eV on average (2%), and by 0.13 at most.", "adsorption_energy_eV": {"r²SCAN+rVV10": -3.54, "rev-vdW-DF2": -3.15, "vdW-DF2": null}, "why_null": {"vdW-DF2": "It didn't keep this form in that functional. It is split into Cl3OW (bonded to the surface's Al and Ru) and Cl (bonded to the surface's Al and Ru). Within the adsorbate 1 W–Cl bond opened."}, "agreement": "The 2 functionals agree on the sign. They span 0.39 eV, or 11% of r²SCAN+rVV10's value.", "lower_product_from_another_start": {"about": "So in r²SCAN+rVV10 the whole adsorbate is at best metastable. The barrier to this wasn't calculated and may be high, and other products may lie lower.", "binding": "It is split into Cl3OW (bonded to the surface's Al and Ru) and Cl (bonded to the surface's Al and Ru). Within the adsorbate 1 W–Cl bond opened.", "energy_from_the_same_zero_eV": {"r²SCAN+rVV10": -4.57, "rev-vdW-DF2": null, "vdW-DF2": null}, "why_null": {"rev-vdW-DF2": "It didn't keep this form in that functional. It is split into Cl2OW (bonded to the surface's Al and Ru) and 2 × Cl (bonded to the surface's Al and Ru). Within the adsorbate 2 W–Cl bonds opened.", "vdW-DF2": "It didn't keep this form in that functional. It is split into Cl2OW (bonded to the surface's Al and Ru) and 2 × Cl (bonded to the surface's Al and Ru). Within the adsorbate 2 W–Cl bonds opened."}}, "log10_of_the_desorption_rate_per_s": {"about": "Only an estimate, which takes the binding energy for the barrier. Its prefactor of 1e16 per second is assumed, and could be off by two or three powers of ten. Each 0.1 eV of error in the energy is about another, and r²SCAN+rVV10 mostly binds too strongly, so the true rate is probably higher, and may lie outside the range. A reaction may come first.", "150 °C": {"r²SCAN+rVV10": -26, "range_over_the_functionals": [-26, -22]}, "300 °C": {"r²SCAN+rVV10": -15, "range_over_the_functionals": [-15, -12]}}, "in_r²SCAN+rVV10": {"geometry": {"about": "A bond here is a distance within 0.4 Å of the sum of two covalent radii, or 0.3 Å with H.", "binding": "Its W is bonded to 2 Ru of the surface; 2 of its Cl are each bonded to 1 Ru of the surface; 1 of its Cl is bonded to 1 Al and 1 Ru of the surface; its O is bonded to 1 Al and 1 Ru of the surface.", "bonds_to_the_surface": {"adsorbate W (which had bonds to 4 Cl and 1 O) to surface Ru": {"ang": [2.67, 2.91], "bond_index_ICOBI": [0.67, 0.4]}, "adsorbate Cl (which had bonds to 1 W) to surface Ru": {"ang": [2.41, 2.44, 2.54], "bond_index_ICOBI": [0.29, 0.3, 0.23]}, "adsorbate O (which had bonds to 1 W) to surface Al": {"ang": [2.0], "bond_index_ICOBI": [0.35]}, "adsorbate O (which had bonds to 1 W) to surface Ru": {"ang": [2.28], "bond_index_ICOBI": [0.17]}, "adsorbate Cl (which had bonds to 1 W) to surface Al": {"ang": [2.5], "bond_index_ICOBI": [0.4]}}, "height_of_its_lowest_O_over_the_outermost_Al_and_Ru_ang": 1.57, "its_most_changed_bonds_free_and_adsorbed_ang": {"W–Cl": [[2.286, 2.678], [2.286, 2.423], [2.286, 2.327], [2.286, 2.318]], "W–O": [[1.672, 1.803]]}, "largest_move_in_the_slab_but_for_H_ang": {"Ru": 0.24}, "shortest_distance_to_its_periodic_images_ang": 5.71}, "parts_of_the_energy_eV": {"straining_the_slab": 0.61, "straining_the_adsorbate": 2.93, "between_its_periodic_images_without_the_slab": -0.02, "joining_the_two_in_those_shapes": -7.06}, "rVV10's_term_within_the_whole_eV": -0.73, "bader_charges_e": {"net_on_the_adsorbate's_atoms": -1.48, "at_its_closest_bonds_before_and_after": {"adsorbate W (which had bonds to 4 Cl and 1 O)": [2.61, 1.89], "adsorbate O (which had bonds to 1 W)": [-0.73, -1.15], "surface Ru": [-1.84, -1.44], "adsorbate Cl (which had bonds to 1 W)": [-0.47, -0.48]}}, "dipole_of_the_free_adsorbate_debye": 0.61, "work_function_clean_and_covered_eV": [4.82, 5.41], "d_band_centre_of_the_clean_site_from_the_fermi_level_eV": {"Ru": -0.92}, "vibrations": {"about": "Harmonic and unscaled. The slab is fixed but for atoms bonded to the adsorbate (unless 6.5 or more times as heavy as their partner), so some modes are partly the slab's. The zero-point change is with all of it fixed. The adsorbed list has only modes with over 12% of their kinetic energy on the adsorbate, so it may lack the Ru–W and Al–Cl stretching against the surface, in which mostly the slab's lighter atom moves. Modes against the surface are rough, and those under 100 cm⁻¹ aren't listed.", "free_per_cm": [1059, 404, 388, 385, 325, 263, 263, 227, 160, 157, 157], "adsorbed_per_cm": [714, 438, 371, 351, 331, 328, 304, 296, 290, 276, 254, 252, 231, 199, 179, 166, 163, 155, 152, 146, 141, 135, 132, 125, 119, 103], "change_of_zero_point_energy_on_adsorption_eV": 0.0}, "other_relaxed_structures": [{"binding": "Its W is bonded to 1 Al and 1 Ru of the surface; 2 of its Cl are each bonded to 1 Ru of the surface; 1 of its Cl is bonded to 2 Ru of the surface; its O is bonded to 1 Al and 1 Ru of the surface.", "closest_bonds": ["adsorbate W (which had bonds to 4 Cl and 1 O) to surface Ru, 2.79 Å", "adsorbate W (which had bonds to 4 Cl and 1 O) to surface Al, 2.60 Å"], "energy_from_the_same_zero_eV": -3.32}], "structure": {"about": "In Å, from the slab's nearest atom, with z along the outward normal.", "cell_ang": [[11.907, 0.0, 0.0], [-5.954, 8.42, 0.0], [0.0, 0.0, 27.0]], "adsorbate": ["W -0.12 -0.93 2.46", "O 0.68 0.54 1.79", "Cl -2.09 0.88 2.38", "Cl 1.76 -2.24 2.79", "Cl -0.19 -0.57 4.75", "Cl -1.94 -2.49 2.80"], "nearest_atoms_of_the_slab": ["Al 0.00 0.00 0.00", "Ru 1.41 2.09 0.29", "Ru 1.53 -2.15 0.39", "Ru -1.46 -2.07 0.45", "Al -3.00 -0.01 0.23", "Ru -1.56 2.16 0.25", "Al 3.00 0.00 0.15", "Al -3.00 -4.29 0.19", "Ru -4.52 2.11 0.19", "Al 2.96 -4.24 0.16", "Ru -4.43 -2.13 0.21", "Al -0.02 -4.20 0.17", "Ru 4.44 -2.12 0.21", "Ru 1.50 -0.01 -1.89"]}}, "as_the_other_functionals_relaxed_it": {"rev-vdW-DF2": {"lattice_longer_by_percent": 0.5, "bond_from_its_W_to_Ru_ang": 2.72}}, "orbital_levels_from_the_vacuum_eV": {"about": "An empty level within 1.2 eV of the vacuum is left out.", "r²SCAN+rVV10": {"free_adsorbate": {"highest_filled": -7.93, "lowest_empty": -5.57}}}, "runs_below": "They are those on the slab with its adsorbate, and any that ran out of memory. The references' had like inputs, and are left out with their warnings. The first steps were stopped after six on purpose, which the DFT code can call a failure.", "run_times": ["relaxations with a learned potential, and not DFT (70 atoms): 30 s on one shared H100.", "search for poses with the learned potential PET-MAD-S 1.6.0 and D3 (70 atoms): 485 s on 16 vCPUs (Intel Xeon).", "r²SCAN+rVV10 first steps from several poses in the DFT code, 5 runs (70 atoms): 194 to 597 s each on 8 vCPUs (AMD EPYC, Intel Xeon).", "r²SCAN+rVV10 relaxation, 4 runs (70 atoms): 88 to 206 s each on 8 vCPUs (AMD EPYC, Intel Xeon).", "r²SCAN+rVV10 forces at displaced structures, for vibrations, in the DFT code (70 atoms): 3,897 s on 8 vCPUs (AMD EPYC).", "r²SCAN+rVV10 single point, 3 runs (70 atoms): 264 to 588 s each on 8 vCPUs (AMD EPYC).", "rev-vdW-DF2 relaxation, 2 runs (70 atoms): 109 to 119 s each on 8 vCPUs (AMD EPYC).", "rev-vdW-DF2 single point, 2 runs (70 atoms): 66 to 82 s each on 8 vCPUs (AMD EPYC, Intel Xeon).", "vdW-DF2 relaxation, 2 runs (70 atoms): 246 to 512 s each on 8 vCPUs (AMD EPYC).", "vdW-DF2 single point, 2 runs (70 atoms): 69 to 121 s each on 8 vCPUs (AMD EPYC, Intel Xeon)."]}